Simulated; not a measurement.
{"formula": "Mg(BH4)2", "space_group": "F222", "property": "relaxed structure and formation energy", "method": {"name": "r²SCAN", "program": "dft", "known_error": "On compounds other than oxides and halides in our tests, it missed measured formation enthalpies by 0.06 eV per atom and volumes by 1.6% on average. Its competing phases and elements may have used any of our builds. Put on one zero, their energies agreed within 0.13 meV per atom in nine of ten, but about one magnetic run in fifty ended in another state."}, "notes": ["A learned potential took the relaxation's first steps, and DFT finished it. No distortion of lower symmetry was looked for, except any that an order of spins or orbitals brings, so the crystal may be unstable against one.", "The hull is built from a list of measured and predicted phases of these elements, in the same method. Most of those were relaxed by a learned potential and then loosely by DFT, which in a few left the potential's cell as it was.", "The formation energy leaves out zero-point energy, which matters with so much hydrogen.", "A label such as Mg1 counts that element's sites, in the structure's order.", "The formation energy is relative to hcp Mg, α-rhombohedral B and H₂ molecules.", "The gap in r²SCAN is typically 20 to 30% too narrow, by our tests."], "structure": {"cell": {"a": 9.923, "b": 11.491, "c": 11.601}, "sites": [["Mg", "4a", 0, 0, 0], ["Mg", "4c", 0.25, 0.25, 0.25], ["B", "16k", 0.1514, 0.1145, 0.1156], ["H", "16k", 0.0851, 0.177, 0.1795], ["H", "16k", 0.1234, 0.1424, 0.0172], ["H", "16k", 0.1247, 0.0143, 0.141], ["H", "16k", 0.2269, 0.1245, 0.3753]], "relaxed_in": "r²SCAN", "before_relaxation": {"source": "a calculated one from the Open Quantum Materials Database", "space_group": "F222", "cell": {"a": 9.808, "b": 10.944, "c": 11.642}, "sites": [["Mg", "4a", 0, 0, 0], ["Mg", "4c", 0.25, 0.25, 0.25], ["B", "16k", 0.1509, 0.1114, 0.1182], ["H", "16k", 0.0834, 0.1706, 0.1878], ["H", "16k", 0.1184, 0.1483, 0.0227], ["H", "16k", 0.1277, 0.0035, 0.138], ["H", "16k", 0.2253, 0.1228, 0.3761]]}}, "values": {"formation_energy_eV_per_atom": -0.252, "energy_above_hull_meV_per_atom": 0, "cohesive_energy_eV_per_atom": 3.23, "band_gap_eV": 7.37, "gap_is_direct": true, "least_direct_gap_eV": 7.37, "density_g_per_cm3": 0.54, "volume_Å3_per_atom": 15.03, "magnetic_order": "none", "dimensions_of_bonding": 3, "is_polar": false, "nearest_neighbours_Å": {"B–H": 1.22, "Mg–H": 2.01}, "neighbours": {"Mg1 and Mg2": "8 H at 2.01 to 2.06 Å", "B": "4 H at 1.22 Å", "H1, H2, H3 and H4": "1 B at 1.22 Å and 1 Mg at 2.01 to 2.06 Å"}, "lowest_mixture_of_other_formulas": [{"formula": "Mg4(B2H6)(BH4)6", "space_group": "P1", "share_of_atoms": 0.955, "formation_energy_eV_per_atom": -0.233, "structure_is_from": "the Materials Project"}, {"formula": "H2", "share_of_atoms": 0.045}], "energy_above_that_mixture_meV_per_atom": -30}, "measured": ["Measured on Mg(BH4)2 (γ, Ia-3d): density 0.5431 g/cm³.", "Measured on Mg(BH4)2 (γ, Ia-3d): density 0.55 g/cm³."], "notes_on_the_results": {"notes": ["The crystal's structure is within 0.1 Å of space group I-4m2.", "Through its 8 H, each Mg shares edges with 4 B. Through its 4 H, B shares edges with 2 Mg.", "Another structure of this formula, one from the Materials Project in space group F222, is level with the crystal, and has nearly the same volume.", "No moments survive from a start with parallel spins.", "The band gap is direct, at Γ."]}, "run_times": {"relaxation_and_ground_state": ["The learned potential PET-MAD, first guess at the structure, which DFT may not use (22 atoms): 11 s on 4 vCPUs (AMD EPYC).", "r²SCAN single point (22 atoms, 3×3×3 k-mesh, spin-polarised): 16 s on 4 vCPUs (Intel Xeon).", "r²SCAN relaxation, 3 runs (22 atoms): from 7 s (3×3×3 k-mesh, 2 steps) to 12 s (5×5×5 k-mesh, 2 steps) on 16 vCPUs (Intel Xeon), summing to 28 s.", "r²SCAN single point with band energies (22 atoms, 3×3×3 k-mesh, bands at 51 k-points): 6 s on 16 vCPUs (Intel Xeon).", "r²SCAN single point with band energies (22 atoms, 3×3×3 k-mesh, bands at 4 k-points): 14 s on 4 vCPUs (Intel Xeon).", "Together these used 12 vCPU-minutes."]}}